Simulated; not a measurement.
{"formula": "Nb2CAs", "space_group": "P6_3/mmc", "property": "sound speeds, the Debye temperature, and rough estimates of the thermal conductivity", "method": {"name": "Christoffel's equation for sound, starting from the crystal as relaxed in r²SCAN", "program": "dft", "run_in": "r²SCAN", "by_quantity": ["Debye temperature, longitudinal speed of sound, transverse speed of sound: r²SCAN, from the elastic constants"], "in_general": "The elastic constants, from strained cells in the ground state's own method, give the speeds and the Debye temperature. Cahill's model gives the conductivity of a glass, and Slack's formula a rough one for the crystal, with no scattering calculated and the anharmonicity guessed from Poisson's ratio. In our test on 51 measured crystals, with r²SCAN's elastic constants, Slack's was typically off by a factor of 2.6, either way. The ground state's own program gives the stresses. Our own scripts fit the elastic constants to them, and apply the published formulas."}, "structure": {"cell": {"a": 3.344, "c": 11.877}, "sites": [["Nb", "4f", "1/3", "2/3", 0.5944], ["C", "2a", 0, 0, 0], ["As", "2c", "1/3", "2/3", 0.25]], "relaxed_in": "r²SCAN", "starting_structure": "a calculated one from the Materials Project"}, "values": {"longitudinal_sound_speed_of_a_polycrystal_in_km/s": 7.03, "shear_sound_speed_of_a_polycrystal_in_km/s": 4.06, "Debye_mean_of_the_sound_speeds_in_km/s": 4.48, "highest_sound_speed_in_any_direction_in_km/s": 7.4, "lowest_sound_speed_in_any_direction_in_km/s": 3.58, "acoustic_impedance_of_a_polycrystal_in_MRayl": 55.4, "Debye_temperature_from_the_elastic_constants_in_K": 549, "least_lattice_thermal_conductivity_at_300_K_by_Cahill's_model_in_W/(m_K)": 1.17, "lattice_thermal_conductivity_at_300_K_by_Slack's_formula_in_W/(m_K)": null}, "notes_on_the_results": {"notes": ["Sound, from the elastic constants by the DFT code's r²SCAN: in a polycrystal 7.03 km/s lengthwise and 4.06 in shear, from a bulk modulus of 216 GPa, a shear modulus of 130 GPa and a density of 7.88 g/cm³. Its acoustic impedance is 55.4 MRayl.", "The three waves' speeds in km/s are 6.66, 4.66 and 3.82 along a; 6.89, 4.66 and 4.66 along c. Over all directions they range from 3.58 to 7.40.", "Debye temperature: 549 K, from a mean speed of 4.48 km/s, which is over the single crystal's directions and weights the slowest waves most.", "Cahill's model gives 1.17 W/(m K) at 300 K for the conductivity that its lattice would have as a glass, which is roughly the least that it could have.", "In r²SCAN it is a metal, whose electrons carry and scatter heat, so Slack's estimate is left out."]}, "run_times": {"this_calculation": ["r²SCAN relaxation in a fixed cell for the elastic constants, 4 runs (8 atoms, 2,400 k-points): from 15 s (3 steps) to 76 s (5 steps) on 16 vCPUs, summing to 3.2 min."]}}